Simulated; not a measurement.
{"formula": "LaRhGe2", "space_group": "Cmcm", "property": "relaxed structure and formation energy", "method": {"name": "r²SCAN", "program": "dft", "known_error": "On alloys and other crystals with few anions or none in our tests, it missed measured formation enthalpies by 0.05 eV per atom and volumes by 1.5% on average."}, "notes": ["A learned potential took the relaxation's first steps, and DFT finished it. No distortion of lower symmetry was looked for, except any that an order of spins or orbitals brings, so the crystal may be unstable against one.", "The hull is built from a list of measured and predicted phases of these elements, in the same method. Most of those were relaxed by a learned potential and then loosely by DFT, which in a few left the potential's cell as it was.", "In our tests the cohesive energies of 22 transition metals missed by 0.4 eV per atom on average, and a compound carries its elements' errors in proportion.", "The states at the Fermi level are averaged over about 0.1 eV.", "A label such as Ge1 counts that element's sites, in the structure's order.", "The formation energy is relative to double hcp La, fcc Rh and diamond Ge.", "The relaxed crystal is itself among the listed phases, one from the Materials Project."], "caution": "Some of these results are doubtful; see the notes after them.", "values": {"formation_energy_eV_per_atom": -0.931, "energy_above_hull_meV_per_atom": 0, "cohesive_energy_eV_per_atom": 5.21, "band_gap_eV": 0.0, "states_at_fermi_level_per_eV_per_atom": 0.44, "unenhanced_sommerfeld_coefficient_mJ_per_K2_per_mol_of_atoms": 1.04, "density_g_per_cm3": 7.77, "volume_Å3_per_atom": 20.68, "magnetic_order": "none", "dimensions_of_bonding": 3, "is_polar": false, "nearest_neighbours_Å": {"Rh–Ge": 2.41, "La–Ge": 3.27}, "neighbours": {"La": "10 Ge at 3.27 to 3.40 Å and 4 Rh at 3.33 Å", "Rh": "5 Ge (1 at 2.41, 2 at 2.48 and 2 at 2.50 Å) and 4 La at 3.33 Å", "Ge1": "1 Rh at 2.41 Å, 2 Ge at 2.60 Å and 6 La (4 at 3.30 and 2 at 3.40 Å)", "Ge2": "4 Rh (2 at 2.48 and 2 at 2.50 Å), 4 Ge at 3.09 Å and 4 La (2 at 3.27 and 2 at 3.29 Å)"}, "shortest_distances_of_other_pairs_Å": {"Rh–Rh": 3.91}, "lowest_mixture_of_other_formulas": [{"formula": "La2Rh3Ge5", "space_group": "Ibam", "share_of_atoms": 0.625, "formation_energy_eV_per_atom": -0.888, "structure_is_from": "the Materials Project"}, {"formula": "La2RhGe3", "space_group": "P6/mmm", "share_of_atoms": 0.375, "formation_energy_eV_per_atom": -0.969, "structure_is_by_analogy": true}], "energy_above_that_mixture_meV_per_atom": -13}, "structure": {"cell": {"a": 4.396, "b": 17.308, "c": 4.348}, "sites": [["La", "4c", 0, 0.1085, 0.25], ["Rh", "4c", 0, 0.3193, 0.25], ["Ge", "4c", 0, 0.4588, 0.25], ["Ge", "4c", 0, 0.7501, 0.25]], "relaxed_in": "r²SCAN", "before_relaxation": {"source": "a calculated one from the Materials Project", "space_group": "Cmcm", "cell": {"a": 4.406, "b": 17.278, "c": 4.349}, "sites": [["La", "4c", 0, 0.109, 0.25], ["Rh", "4c", 0, 0.3191, 0.25], ["Ge", "4c", 0, 0.4585, 0.25], ["Ge", "4c", 0, 0.7499, 0.25]]}}, "notes_on_the_results": {"notes": ["Learned potentials relaxed some other structures of this formula and put them higher, and DFT didn't calculate them, so one may still be lower.", "No lower state came from starting with parallel or opposed spins."]}, "run_times": {"relaxation_and_ground_state": ["r²SCAN single point, 9 runs (8 atoms): from 6 s (216 k-points, light settings) to 2.2 min (196 k-points, spin-polarised, light settings) on 4 vCPUs, summing to 5.3 min.", "r²SCAN single point, 4 runs (16 atoms, spin-polarised, light settings): from 23 s (120 k-points) to 45 s (98 k-points) on 16 vCPUs, summing to 2.2 min.", "r²SCAN relaxation (8 atoms, 280 k-points, 5 steps): 35 s on 16 vCPUs (AMD EPYC).", "r²SCAN single point with band energies (8 atoms, 270 k-points, bands at 238 k-points): 8 s on 16 vCPUs (AMD EPYC).", "Together these used 68 vCPU-minutes."]}}